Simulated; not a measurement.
{"formula": "AgCuRe2O8", "space_group": "C2/m", "property": "refractive index and optical absorption", "method": {"name": "r²SCAN+rVV10 by independent particles, moved to HSE06's gap, without excitons, local fields, phonons or spin–orbit coupling", "program": "dft", "known_error": "In our tests on 54 crystals with direct gaps over 1.2 eV, it missed the refractive index measured below the gap by 3% on average, while Abbe numbers were about a quarter too high, and absorption near the edge was often only half the measured."}, "notes": ["If p, d or f levels of Re form a band edge, spin–orbit coupling mixes them, which can brighten a weak or forbidden transition, though not one that parity forbids, and can shrink the spread between polarisations.", "The onsets share the error of HSE06's gap. In our tests on 25 oxides of early transition metals to which it gave 2 to 4 eV, HSE06 missed the measured gap, mostly an edge of absorption, by 0.4 eV on average, and was usually too wide.", "Coordinates of k are in the reciprocal axes of the conventional cell.", "The remaining notes are on the crystal's structure and ground state.", "r²SCAN binds monovalent Cu in oxides too weakly against divalent Cu and the metal, by about 0.1 eV for each Cu atom in our test against measurement. So it makes Cu₂O unstable against CuO and Cu, though the real one is stable.", "r²SCAN+rVV10 puts Cu's and Ag's filled d levels too high, so such a compound's gap is typically 0.8 to 1.5 eV too narrow, and can close."], "caution": "The crystal's structure or ground state is in some doubt; see the notes after the results.", "values": {"refractive_index_at_long_wavelengths": 2.3, "electronic_permittivity": 5.3, "refractive_index_at_589_nm": 2.71, "refractive_index_at_589_nm_by_polarisation": {"at 17° from c": 2.32, "at 38° from a": 2.67, "along b": 3.08}, "birefringence_at_long_wavelengths": 0.289, "birefringence_at_589_nm": 0.757, "abbe_number": null, "onset_of_direct_absorption_at_1_per_μm_eV": 2.25, "onset_above_band_gap_eV": 0.11, "onset_of_direct_absorption_at_10_per_μm_eV": 2.29, "direct_absorption_at_589_nm_per_μm": 0, "efficiency_of_an_ideal_solar_cell_0.5_μm_thick_by_direct_absorption_percent": 16.5}, "structure": {"cell": {"a": 9.939, "b": 5.573, "c": 7.042, "beta": 110.28}, "sites": [["Ag", "2a", 0, 0, 0], ["Cu", "2d", 0, 0.5, 0.5], ["Re", "4i", 0.2323, 0, 0.7485], ["O", "4i", 0.206, 0, 0.9836], ["O", "4i", 0.4138, 0, 0.7854], ["O", "8j", 0.1515, 0.2514, 0.6118]], "relaxed_in": "r²SCAN+rVV10", "starting_structure": "a calculated one from the Alexandria database"}, "ground_state": {"method": "r²SCAN+rVV10", "program": "dft", "energy_above_hull_meV_per_atom": 94, "magnetic_order": "none"}, "notes_on_the_results": {"notes": ["Every transition is moved up by 0.96 eV, which makes the least direct gap 2.25 eV, as in HSE06. The band gap in HSE06 is 2.14 eV, and without phonons nothing is absorbed between the two.", "The transition across r²SCAN+rVV10's least direct gap, at the zone-boundary point k = (0.5, 0.5, −0.5), is weak: its Kane energy 2|p|²/m is 0.21 eV, as a mean over polarisations. No transition at that point up to 3.0 eV higher has a mean Kane energy of 1 eV. But absorption is strong just above that gap, so the transition across the least direct gap doesn't describe the edge.", "Some polarisation reaches 1 per μm at 2.25 eV, and at 2.36 eV all of them do, a spread of 0.11 eV. The first polarisation lies along b and the last at 33° from c, 90° apart.", "Up to 9 eV, the mean ε₂, smoothed by 0.1 eV, has 5 peaks, of which the lowest in energy and the most prominent are 3.5 at 2.4 eV, 5.7 at 3.5 eV, 4.6 at 4.7 eV and 5.0 at 6.4 eV.", "The mean index doesn't rise from 656 nm to 486, where it is 2.55 and 2.43, so it has no Abbe number.", "Sunlight (AM1.5G) offers 11.7 mA/cm² above the band gap of 2.14 eV, of which a film 500 nm thick on a mirror, with no reflection at its front, absorbs 9.8 by direct transitions. With only the radiative loss of a perfect absorber with that gap, a film's efficiency would be 16.5%.", "The remaining notes are on the crystal's structure and ground state.", "The crystal's relaxation moved far from the starting structure.", "The crystal's strongest bonds, judged by their lengths, formed layers before its relaxation, and now form a three-dimensional network."]}, "run_times": {"this_property": ["HSE06 single point with band energies (12 atoms, 100 k-points, bands at 5 k-points): 19 s on 16 vCPUs (Intel Xeon).", "r²SCAN+rVV10 single point with independent-particle optics (12 atoms, 100 k-points, 107 bands, k·p interpolation between the k-points): 30 s on 4 vCPUs (Intel Xeon).", "r²SCAN+rVV10 single point with independent-particle optics (12 atoms, 100 k-points, 1 k-point for the optics, 27 empty bands): 46 s on 4 vCPUs (Intel Xeon).", "Together these used 10 vCPU-minutes."]}}